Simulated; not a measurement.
{"formula": "La2CdIn5", "space_group": "I4/mmm", "property": "plasma frequency and Fermi velocity", "method": {"name": "r²SCAN", "program": "The DFT code and BoltzTraP2 26.3.1", "known_error": "In our tests on 28 metals, its plasma frequencies missed the measured ones by 13% in the median and were mostly too high, most of all in the magnets Fe and FeSn, at 1.7 and 2.6 times the measured."}, "notes": ["BoltzTraP2 interpolated the bands from 1470 irreducible k-points. The sums over the Fermi surface are at 300 K, without spin–orbit coupling. The plasma frequency is Drude's, unscreened. All electrons are taken to have one mean free path λ, which isn't calculated. Correlations that make electrons heavier are left out."], "values": {"plasma_frequency_eV": 4.74, "rms_fermi_velocity_1e5_m_per_s": 7.03, "resistivity_times_mean_free_path_1e-16_ohm_m2": 16.6, "lowest_plasma_frequency_eV": 4.73, "highest_plasma_frequency_eV": 4.75, "resistivity_times_mean_free_path_along_best_axis_1e-16_ohm_m2": 16.3, "resistivity_times_mean_free_path_along_worst_axis_1e-16_ohm_m2": 17.0}, "structure": {"cell": {"a": 6.741, "c": 9.454}, "sites": [["La", "4c", 0, 0.5, 0], ["Cd", "2a", 0, 0, 0], ["In", "2b", 0, 0, 0.5], ["In", "8f", 0.25, 0.25, 0.25]], "relaxed_in": "r²SCAN", "starting_structure": "a calculated one from the Alexandria database"}, "ground_state": {"method": "r²SCAN", "program": "dft", "energy_above_hull_meV_per_atom": 23, "magnetic_order": "none"}, "notes_on_the_results": {"notes": ["The plasma frequency is 4.75 eV in the ab plane and 4.73 along c, with a root mean square of 4.74. On their own k-mesh, these sums have 0.47 states per eV and atom at the Fermi level.", "The resistivity times λ is 16.3 × 10⁻¹⁶ Ω m² in the ab plane and 17.0 along c, with a harmonic mean of 16.6."]}, "run_times": {"this_property": ["r²SCAN single point with band energies, 2 runs (8 atoms, 192 k-points): 17 s (bands at 40 k-points) and 32 s (bands at 102 k-points) on 4 vCPUs (Intel Xeon).", "r²SCAN single point with band energies, 7 runs (8 atoms, 192 k-points): from 18 s (bands at 320 k-points) to 44 s (bands at 1,470 k-points) on 16 vCPUs (Intel Xeon), summing to 2.9 min.", "BoltzTraP2, band interpolation and Boltzmann transport, 5 runs (8 atoms): from 5 s (4 bands, 40 irreducible k-points) to 19 s (5 bands, 1,470 irreducible k-points) on 4 vCPUs (AMD EPYC), summing to 46 s.", "Together these used 53 vCPU-minutes."]}}